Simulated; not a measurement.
{"formula": "Fe4Ni7Pd", "space_group": "P-1", "property": "electric field gradients and quadrupole couplings", "method": {"name": "r²SCAN", "program": "our DFT code", "known_error": "In our tests on 74 crystals, none a known magnet or with a U, 83 quadrupole couplings lay typically 10% from the measured ones, but small ones can be far off, and in four salts with nearly degenerate d orbitals Fe's Mössbauer splittings were mostly 1.6 to 3 times too large."}, "notes": ["The gradients are for atoms at rest. Vzz is the tensor's principal value of largest size. A coupling is the size of eQVzz/h, for the isotope's tabulated quadrupole moment Q (Stone, IAEA, INDC(NDS)-0833, 2021). A site's number counts its element's sites in the structure's order.", "The gradient at Pd is what is left of large parts that cancel. In our repeats of gradients over 0.3 × 10²¹ V/m² that passed our other checks, our DFT code's and VASP's sizes differed by over a quarter at 3 of 36 sites of Pd and 12 of 55 of Pt.", "The gradient at Ni1, Ni2, Ni3 and Ni4 is less sure than the known error says. In our repeats of gradients over 0.3 × 10²¹ V/m² that passed our other checks, our DFT code's and VASP's sizes differed by over a quarter at 17 of 48 sites of Ni and 12 of 44 of Ir, against 4% of all others.", "The gradients are those of the magnetic state, whose order, uneven filling of the orbitals or slight distortion can give a site a gradient or an asymmetry that the structure's symmetry forbids. Where it makes a site's atoms differ, the largest is given. An NQR line leaves out the hyperfine field of that order, which would split it.", "The remaining notes are on the crystal's structure and ground state.", "r²SCAN puts the magnetic metals Cr, Fe and Co too low in energy beside many of their compounds, so one that has been made can seem unstable, most of all where that element is among its competing phases.", "r²SCAN can give a metal moments that are too large, or that the real one lacks, and can choose the wrong order."], "caution": "Some of these results are doubtful; see the notes after them.", "values": {"sites": {"Fe1": {"Vzz_1e21_V_per_m2": -1.64, "asymmetry": 0.93}, "Fe2": {"Vzz_1e21_V_per_m2": 1.31, "asymmetry": 0.84}, "Ni1": {"Vzz_1e21_V_per_m2": -1.32, "asymmetry": 0.71, "Vzz_axis": "at 89° to its shortest bond (to Fe)", "isotope": "61Ni", "quadrupole_coupling_size_MHz": 5.17, "highest_NQR_line_MHz": 2.79}, "Ni2": {"Vzz_1e21_V_per_m2": 0.6, "asymmetry": 0.05, "Vzz_axis": "at 88° to its shortest bond (to Fe)", "isotope": "61Ni", "quadrupole_coupling_size_MHz": 2.35, "highest_NQR_line_MHz": 1.18}, "Ni3": {"Vzz_1e21_V_per_m2": 0.45, "asymmetry": 0.91, "Vzz_axis": "at 83° to its shortest bond (to Fe)", "isotope": "61Ni", "quadrupole_coupling_size_MHz": 1.78, "highest_NQR_line_MHz": 1.01}, "Ni4": {"Vzz_1e21_V_per_m2": -1.08, "asymmetry": 0.93, "Vzz_axis": "at 54° to its shortest bond (to Ni)", "isotope": "61Ni", "quadrupole_coupling_size_MHz": 4.22, "highest_NQR_line_MHz": 2.4}, "Pd": {"Vzz_1e21_V_per_m2": 1.49, "asymmetry": 0.68, "isotope": "105Pd", "quadrupole_coupling_size_MHz": 23.7, "highest_NQR_line_MHz": 6.62}}}, "structure": {"cell": {"a": 4.409, "b": 5.04, "c": 6.62, "alpha": 100.76, "beta": 108.06, "gamma": 90.27}, "sites": [["Fe", "2i", 0.1793, 0.9255, 0.6713], ["Fe", "2i", 0.3265, 0.3346, 0.3363], ["Ni", "1a", 0, 0, 0], ["Ni", "2i", 0.1711, 0.4155, 0.6582], ["Ni", "2i", 0.3299, 0.8386, 0.339], ["Ni", "2i", 0.4992, 0.7553, 0.9959], ["Pd", "1c", 0, 0.5, 0]], "relaxed_in": "r²SCAN", "starting_structure": "a calculated one from the Alexandria database"}, "ground_state": {"method": "r²SCAN", "program": "our DFT code", "energy_above_hull_meV_per_atom": 80, "magnetic_order": "ferromagnetic"}, "repeats": [{"of": "a calculation of field gradients", "report": ["Electric field gradients at Ni, by VASP in r²SCAN, for the crystal at rest. Vzz is the tensor's principal value of largest size, in 10²¹ V/m², and η its asymmetry. C_Q is the size of eQVzz/h, for ⁶¹Ni, which has spin 3/2 and Q = +162 mb. Every atom is held where it was in our DFT code's calculation of the field gradients.", "Ni1: Vzz = −1.11 at 89° to its shortest bond (to Fe) and η = 0.91, so ⁶¹Ni has C_Q = 4.34 MHz and its NQR line at 2.45 MHz. A coarser mesh of k-points changes it by 6%.", "Ni2: Vzz = +0.67 at 89° to its shortest bond (to Fe) and η = 0.19, so ⁶¹Ni has C_Q = 2.61 MHz and its NQR line at 1.31 MHz. A coarser mesh of k-points changes it by 11%.", "Ni3: Vzz = +0.51 at 79° to its shortest bond (to Fe) and η = 0.94, so ⁶¹Ni has C_Q = 1.99 MHz and its NQR line at 1.13 MHz. A coarser mesh of k-points changes it by 12%.", "Ni4: Vzz = −1.05 at 54° to its shortest bond (to Ni) and η = 0.77, so ⁶¹Ni has C_Q = 4.11 MHz and its NQR line at 2.25 MHz. A coarser mesh of k-points changes it by 6%.", "Of these sites Ni1 counts, since its gradient is the largest.", "Vzz at other sites: Fe1 −1.65 (with η = 0.94, so of unsure sign), Fe2 +1.31 (with η = 0.86, so of unsure sign), Pd +1.30.", "In our tests in r²SCAN, gradients of over 10²¹ V/m² differed between the two codes by 2.5% in the median, and by 14% or more at one site in ten.", "The number of sites follows from the structure, which the repeat holds, so it isn't checked."]}], "notes_on_the_results": {"notes": ["At Ni2, a coarser mesh of k-points changes the gradient by 14%.", "At Ni3, a coarser mesh of k-points changes the gradient by 15%.", "At Ni4, a coarser mesh of k-points changes the gradient by 5%.", "By Löwdin's projections, Ni1's d orbitals hold 8.81 electrons, and dxy + dx²−y² − (dxz + dyz)/2 − dz² is −0.02, with z along the axis of Vzz; Ni2's d orbitals hold 8.82 electrons, and dxy + dx²−y² − (dxz + dyz)/2 − dz² is 0.00, with z along the axis of Vzz; Ni4's d orbitals hold 8.82 electrons, and dxy + dx²−y² − (dxz + dyz)/2 − dz² is −0.03, with z along the axis of Vzz. These counts move charge from anions to cations, so they compare only between sites with like neighbours, and to about 0.03 electron. A positive imbalance makes Vzz more positive, but uneven p orbitals, which aren't counted, often outweigh it.", "At Fe1, Fe2 and Pd, a coarser mesh of k-points may change the gradient by up to a quarter, or by 0.04 × 10²¹ V/m² where it is small.", "Where the asymmetry is near 1, Vzz's sign and axis say little."]}, "run_times": {"this_property": ["Our DFT code, r²SCAN single point with electric field gradients, 2 runs (12 atoms, spin-polarised): 2.8 min (700 k-points) and 4.2 min (1,512 k-points) on 16 vCPUs.", "Our DFT code, r²SCAN single point (12 atoms, 700 k-points, spin-polarised): 3.9 min on 16 vCPUs (Intel Xeon).", "Together these used 2.9 vCPU-hours."]}}